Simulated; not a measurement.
{"formula": "CsNbO(SO4)2", "space_group": "Pnma", "property": "effective masses", "method": {"name": "r²SCAN without spin–orbit coupling or phonons, as the bare bands' conductivity masses, averaged over each edge's carriers at 300 K", "program": "The DFT code and BoltzTraP2 26.3.1", "known_error": "We have no test on bands as narrow as its holes', whose masses depend strongly on the functional, and whose real carriers often hop as small polarons, while in our tests the electrons' masses of 12 semiconductors were 8% off HSE06's."}, "notes": ["A carrier's mass is the harmonic mean over directions.", "The distance to the next band is the least at one k-point, among the states within 0.1 eV of the edge.", "A density-of-states mass gives the effective density of states at 300 K, and can lie under the conductivity mass where a band isn't parabolic.", "Values are capped at 50 mₑ. A heavier mass is only rough, and the interpolation's noise can make it far too light.", "Coordinates of k are in the reciprocal axes of the conventional cell.", "The remaining notes are on the crystal's structure and ground state.", "In a wide-gap oxide of Ti, V, Nb, Ta, Mo or W, the gap in r²SCAN is typically 0 to 15% below the measured edge of absorption, by our tests."], "structure": {"cell": {"a": 17.823, "b": 5.216, "c": 8.932}, "sites": [["Cs", "4c", 0.072, 0.25, 0.1535], ["Nb", "4c", 0.3151, 0.25, 0.0597], ["S", "4c", 0.0682, 0.25, 0.6267], ["S", "4c", 0.2979, 0.25, 0.4539], ["O", "4c", 0.0153, 0.25, 0.7485], ["O", "4c", 0.0394, 0.25, 0.477], ["O", "4c", 0.2649, 0.25, 0.3041], ["O", "4c", 0.3471, 0.25, 0.8809], ["O", "4c", 0.3785, 0.25, 0.4598], ["O", "8d", 0.1211, 0.0227, 0.6496], ["O", "8d", 0.2311, 0.5198, 0.0384]], "relaxed_in": "r²SCAN", "starting_structure": "a calculated one from the Materials Project"}, "values": {"electron_mass_mₑ": 1.8, "electron_masses_by_direction_mₑ": {"along b": 0.6, "along a": "over 50", "along c": "over 50"}, "electron_density_of_states_mass_mₑ": 8.7, "effective_density_of_conduction_states_at_300_K_per_cm3": 6.4e+20, "conduction_bottom_at": "Γ", "distance_to_the_next_conduction_band_eV": 0.0, "hole_mass_mₑ": 25, "hole_masses_by_direction_mₑ": {"along c": 16, "along b": 18, "along a": "over 50"}, "hole_density_of_states_mass_mₑ": 16, "effective_density_of_valence_states_at_300_K_per_cm3": 1.6e+21, "valence_top_at": "near k = (0, 0.16, 0)", "distance_to_the_next_valence_band_eV": 0.0}, "ground_state": {"method": "r²SCAN", "program": "dft", "energy_above_hull_meV_per_atom": 0, "magnetic_order": "none"}, "notes_on_the_results": {"notes": ["Electrons, whose edge lies at Γ: 0.60 mₑ along b, 520 along a and 2500 along c, with a harmonic mean of 1.78. Their density-of-states mass, with all bands and valleys, is 8.69 mₑ. At the edge's own wavevector, the next band lies 0.01 eV higher. Among the states within 0.1 eV of the edge, that vertical distance falls to zero.", "The valence band comes within 0.02 eV of its top at Γ too.", "Holes, whose edge lies at a point near k = (0, 0.16, 0): 15.6 mₑ along c, 18.1 along b and 1000 along a, with a harmonic mean of 25.0. Their band comes within 0.02 eV of that edge at Γ, where the gap counts as direct. Their density-of-states mass, with all bands and valleys, is 16.1 mₑ. At the edge's own wavevector, the next band lies 0.01 eV lower. Among the states within 0.1 eV of the edge, that vertical distance falls to zero."]}, "run_times": {"this_property": ["r²SCAN single point with band energies, 5 runs (52 atoms, 12 k-points): from 17 s (bands at 22 k-points) to 2.2 min (bands at 320 k-points) on 16 vCPUs (AMD EPYC), summing to 6.9 min.", "r²SCAN single point with band energies (52 atoms, 12 k-points, bands at 1 k-point): 24 s on 4 vCPUs (AMD EPYC).", "BoltzTraP2, band interpolation and Boltzmann transport (52 atoms, 19 bands, 218 irreducible k-points): 5 s on 4 vCPUs (AMD EPYC).", "Together these used 1.9 vCPU-hours."]}}